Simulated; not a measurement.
{"series": "A free film of a compound in the phase polar orthorhombic (Pca2₁) with (100) faces, 6 layers of cations thick, in a 1×2 cell, at its crystal's own lattice, bare, doped with 1 × (2 Sm for the host's cation and 1 O vacancy) in the cell", "what_changes": "the compound", "about": "These values are gathered from the members' own records, and the series may have further members that aren't given here. A pair of members is compared in the methods that have both. The methods disagree on it if two put it in opposite orders, each by more than any stated margin, and it's otherwise too close to tell if one is within that margin. Signs are counted likewise. A percentage is null where the mean size is within the margin. Agreement between methods doesn't show that they're right.", "quantities": [{"quantity": "the segregation energy from the middle to the top layer, in eV for each atom of the first-named dopant", "methods_and_checks": ["Single points, in VASP unless another code is named, on r²SCAN+rVV10 structures that the learned potential PET-MAD searched, at 0 K with static nuclei. One-shot HSE06 is HSE06's energy and levels on r²SCAN+rVV10's orbitals, without self-consistency. Each member is in the lowest form that was found to keep its phase and its dopants' depth, and their sites in those needn't be alike. r²SCAN+rVV10's segregation energies, against 4 estimated from annealed surfaces (Y in ZrO2 and Al2O3, Ca in MgO and Mg in Al2O3): 143% off on average (our mark is 50%), and 3 are too large in size; 4 of 4 have the right sign. This missed our marks. Their trends across dopants, and the solution energies, are unchecked. A search with twice the effort, from another seed, found a lower form, by over 0.05 eV a cell, in 3 of 35 of the dopants' depths that keep their phase. The largest gain was 1.05 eV a cell, or 70% of their mean solution energy."], "members": [{"member": "HfO2", "note": "Its record lists doubts. With the dopants in the middle, the bonds of a face's layer change by 0.36 Å, though the film passes our mark, so the values that count from it include that rearrangement.", "r²SCAN+rVV10": -0.937, "r²SCAN": -0.83, "PBEsol": -0.821, "LDA": -1.005, "one-shot HSE06": -0.728}, {"member": "ZrO2", "note": "Its record lists doubts. With the dopants in the middle, the bonds of a face's layer change by 0.35 Å, though the film passes our mark, so the values that count from it include that rearrangement.", "r²SCAN+rVV10": -0.713, "r²SCAN": -0.657, "PBEsol": -0.619, "LDA": -0.721, "one-shot HSE06": -0.599}, {"member": "Hf0.5Zr0.5O2", "note": "Its record lists doubts. With the dopants in the middle, the bonds of a face's layer change by 0.36 Å, though the film passes our mark, so the values that count from it include that rearrangement.", "r²SCAN+rVV10": -0.782, "r²SCAN": -0.715, "PBEsol": -0.667, "LDA": -0.738, "one-shot HSE06": -0.634}], "agreement": {"margin": 0.03, "all methods": {"on_each_member's_sign": {"agree": 3, "disagree": 0}, "on_each_pair's_order": {"agree": 2, "disagree": 0, "too_close_to_tell": 1}}, "r²SCAN against r²SCAN+rVV10": {"on_each_member's_sign": {"agree": 3, "disagree": 0}, "on_each_pair's_order": {"agree": 3, "disagree": 0}, "mean_difference": 0.0767, "mean_absolute_difference_as_percent_of_the_mean_size": 9.5, "mean_absolute_difference_in_changes_between_members_as_percent_of_their_mean_size": 22.8}, "PBEsol against r²SCAN+rVV10": {"on_each_member's_sign": {"agree": 3, "disagree": 0}, "on_each_pair's_order": {"agree": 3, "disagree": 0}, "mean_difference": 0.108, "mean_absolute_difference_as_percent_of_the_mean_size": 13.4, "mean_absolute_difference_in_changes_between_members_as_percent_of_their_mean_size": 9.8}, "LDA against r²SCAN+rVV10": {"on_each_member's_sign": {"agree": 3, "disagree": 0}, "on_each_pair's_order": {"agree": 2, "disagree": 0, "too_close_to_tell": 1}, "mean_difference": -0.0107, "mean_absolute_difference_as_percent_of_the_mean_size": 4.9, "mean_absolute_difference_in_changes_between_members_as_percent_of_their_mean_size": 50.0}, "one-shot HSE06 against r²SCAN+rVV10": {"on_each_member's_sign": {"agree": 3, "disagree": 0}, "on_each_pair's_order": {"agree": 3, "disagree": 0}, "mean_difference": 0.157, "mean_absolute_difference_as_percent_of_the_mean_size": 19.4, "mean_absolute_difference_in_changes_between_members_as_percent_of_their_mean_size": 42.4}}}, {"quantity": "the segregation energy from the middle to the second layer, in eV for each atom of the first-named dopant", "methods_and_checks": ["Single points, in VASP unless another code is named, on r²SCAN+rVV10 structures that the learned potential PET-MAD searched, at 0 K with static nuclei. One-shot HSE06 is HSE06's energy and levels on r²SCAN+rVV10's orbitals, without self-consistency. Each member is in the lowest form that was found to keep its phase and its dopants' depth, and their sites in those needn't be alike. r²SCAN+rVV10's segregation energies, against 4 estimated from annealed surfaces (Y in ZrO2 and Al2O3, Ca in MgO and Mg in Al2O3): 143% off on average (our mark is 50%), and 3 are too large in size; 4 of 4 have the right sign. This missed our marks. Their trends across dopants, and the solution energies, are unchecked. A search with twice the effort, from another seed, found a lower form, by over 0.05 eV a cell, in 3 of 35 of the dopants' depths that keep their phase. The largest gain was 1.05 eV a cell, or 70% of their mean solution energy."], "members": [{"member": "HfO2", "note": "Its record lists doubts. With the dopants in the middle, the bonds of a face's layer change by 0.36 Å, though the film passes our mark, so the values that count from it include that rearrangement.", "r²SCAN+rVV10": -0.809, "r²SCAN": -0.778, "PBEsol": -0.84, "LDA": -0.936, "one-shot HSE06": -0.784}, {"member": "ZrO2", "note": "Its record lists doubts. With the dopants in the middle, the bonds of a face's layer change by 0.35 Å, though the film passes our mark, so the values that count from it include that rearrangement.", "r²SCAN+rVV10": -0.683, "r²SCAN": -0.694, "PBEsol": -0.725, "LDA": -0.715, "one-shot HSE06": -0.727}, {"member": "Hf0.5Zr0.5O2", "note": "Its record lists doubts. With the dopants in the middle, the bonds of a face's layer change by 0.36 Å, though the film passes our mark, so the values that count from it include that rearrangement.", "r²SCAN+rVV10": -0.65, "r²SCAN": -0.658, "PBEsol": -0.689, "LDA": -0.664, "one-shot HSE06": -0.683}], "agreement": {"margin": 0.03, "all methods": {"on_each_member's_sign": {"agree": 3, "disagree": 0}, "on_each_pair's_order": {"agree": 3, "disagree": 0}}, "r²SCAN against r²SCAN+rVV10": {"on_each_member's_sign": {"agree": 3, "disagree": 0}, "on_each_pair's_order": {"agree": 3, "disagree": 0}, "mean_difference": 0.004, "mean_absolute_difference_as_percent_of_the_mean_size": 2.3, "mean_absolute_difference_in_changes_between_members_as_percent_of_their_mean_size": 26.4}, "PBEsol against r²SCAN+rVV10": {"on_each_member's_sign": {"agree": 3, "disagree": 0}, "on_each_pair's_order": {"agree": 3, "disagree": 0}, "mean_difference": -0.0373, "mean_absolute_difference_as_percent_of_the_mean_size": 5.2, "mean_absolute_difference_in_changes_between_members_as_percent_of_their_mean_size": 6.9}, "LDA against r²SCAN+rVV10": {"on_each_member's_sign": {"agree": 3, "disagree": 0}, "on_each_pair's_order": {"agree": 3, "disagree": 0}, "mean_difference": -0.0577, "mean_absolute_difference_as_percent_of_the_mean_size": 8.1, "mean_absolute_difference_in_changes_between_members_as_percent_of_their_mean_size": 71.1}, "one-shot HSE06 against r²SCAN+rVV10": {"on_each_member's_sign": {"agree": 3, "disagree": 0}, "on_each_pair's_order": {"agree": 3, "disagree": 0}, "mean_difference": -0.0173, "mean_absolute_difference_as_percent_of_the_mean_size": 4.8, "mean_absolute_difference_in_changes_between_members_as_percent_of_their_mean_size": 43.4}}}, {"quantity": "the segregation energy from the second to the top layer, in eV for each atom of the first-named dopant", "methods_and_checks": ["Single points, in VASP unless another code is named, on r²SCAN+rVV10 structures that the learned potential PET-MAD searched, at 0 K with static nuclei. One-shot HSE06 is HSE06's energy and levels on r²SCAN+rVV10's orbitals, without self-consistency. Each member is in the lowest form that was found to keep its phase and its dopants' depth, and their sites in those needn't be alike. r²SCAN+rVV10's segregation energies, against 4 estimated from annealed surfaces (Y in ZrO2 and Al2O3, Ca in MgO and Mg in Al2O3): 143% off on average (our mark is 50%), and 3 are too large in size; 4 of 4 have the right sign. This missed our marks. Their trends across dopants, and the solution energies, are unchecked. A search with twice the effort, from another seed, found a lower form, by over 0.05 eV a cell, in 3 of 35 of the dopants' depths that keep their phase. The largest gain was 1.05 eV a cell, or 70% of their mean solution energy."], "members": [{"member": "HfO2", "note": "Its record lists doubts. With the dopants in the middle, the bonds of a face's layer change by 0.36 Å, though the film passes our mark, so the values that count from it include that rearrangement.", "r²SCAN+rVV10": -0.128, "r²SCAN": -0.052, "PBEsol": 0.019, "LDA": -0.069, "one-shot HSE06": 0.056}, {"member": "ZrO2", "note": "Its record lists doubts. With the dopants in the middle, the bonds of a face's layer change by 0.35 Å, though the film passes our mark, so the values that count from it include that rearrangement.", "r²SCAN+rVV10": -0.03, "r²SCAN": 0.037, "PBEsol": 0.107, "LDA": -0.006, "one-shot HSE06": 0.127}, {"member": "Hf0.5Zr0.5O2", "note": "Its record lists doubts. With the dopants in the middle, the bonds of a face's layer change by 0.36 Å, though the film passes our mark, so the values that count from it include that rearrangement.", "r²SCAN+rVV10": -0.132, "r²SCAN": -0.057, "PBEsol": 0.022, "LDA": -0.075, "one-shot HSE06": 0.048}], "agreement": {"margin": 0.03, "all methods": {"on_each_member's_sign": {"agree": 0, "disagree": 2, "too_close_to_tell": 1}, "on_each_pair's_order": {"agree": 2, "disagree": 0, "too_close_to_tell": 1}}, "r²SCAN against r²SCAN+rVV10": {"on_each_member's_sign": {"agree": 2, "disagree": 0, "too_close_to_tell": 1}, "on_each_pair's_order": {"agree": 2, "disagree": 0, "too_close_to_tell": 1}, "mean_difference": 0.0727, "mean_absolute_difference_as_percent_of_the_mean_size": 75.2, "mean_absolute_difference_in_changes_between_members_as_percent_of_their_mean_size": 8.8}, "PBEsol against r²SCAN+rVV10": {"on_each_member's_sign": {"agree": 0, "disagree": 0, "too_close_to_tell": 3}, "on_each_pair's_order": {"agree": 2, "disagree": 0, "too_close_to_tell": 1}, "mean_difference": 0.146, "mean_absolute_difference_as_percent_of_the_mean_size": 151.0, "mean_absolute_difference_in_changes_between_members_as_percent_of_their_mean_size": 16.7}, "LDA against r²SCAN+rVV10": {"on_each_member's_sign": {"agree": 2, "disagree": 0, "too_close_to_tell": 1}, "on_each_pair's_order": {"agree": 2, "disagree": 0, "too_close_to_tell": 1}, "mean_difference": 0.0467, "mean_absolute_difference_as_percent_of_the_mean_size": 48.3, "mean_absolute_difference_in_changes_between_members_as_percent_of_their_mean_size": 34.3}, "one-shot HSE06 against r²SCAN+rVV10": {"on_each_member's_sign": {"agree": 0, "disagree": 2, "too_close_to_tell": 1}, "on_each_pair's_order": {"agree": 2, "disagree": 0, "too_close_to_tell": 1}, "mean_difference": 0.174, "mean_absolute_difference_as_percent_of_the_mean_size": 179.7, "mean_absolute_difference_in_changes_between_members_as_percent_of_their_mean_size": 26.5}}}, {"quantity": "the solution energy in the middle, against the dopants' and the host's own compounds, in eV for each atom of the first-named dopant", "methods_and_checks": ["Single points, in VASP unless another code is named, on r²SCAN+rVV10 structures that the learned potential PET-MAD searched, at 0 K with static nuclei. One-shot HSE06 is HSE06's energy and levels on r²SCAN+rVV10's orbitals, without self-consistency. Each member is in the lowest form that was found to keep its phase and its dopants' depth, and their sites in those needn't be alike. r²SCAN+rVV10's segregation energies, against 4 estimated from annealed surfaces (Y in ZrO2 and Al2O3, Ca in MgO and Mg in Al2O3): 143% off on average (our mark is 50%), and 3 are too large in size; 4 of 4 have the right sign. This missed our marks. Their trends across dopants, and the solution energies, are unchecked. A search with twice the effort, from another seed, found a lower form, by over 0.05 eV a cell, in 3 of 35 of the dopants' depths that keep their phase. The largest gain was 1.05 eV a cell, or 70% of their mean solution energy."], "members": [{"member": "HfO2", "note": "Its record lists doubts. With the dopants in the middle, the bonds of a face's layer change by 0.36 Å, though the film passes our mark, so the values that count from it include that rearrangement.", "r²SCAN+rVV10": 0.825, "r²SCAN": 0.806, "PBEsol": 0.746, "LDA": 0.742, "one-shot HSE06": 0.744}, {"member": "ZrO2", "note": "Its record lists doubts. With the dopants in the middle, the bonds of a face's layer change by 0.35 Å, though the film passes our mark, so the values that count from it include that rearrangement.", "r²SCAN+rVV10": 0.749, "r²SCAN": 0.772, "PBEsol": 0.625, "LDA": 0.534, "one-shot HSE06": 0.702}, {"member": "Hf0.5Zr0.5O2", "note": "Its record lists doubts. With the dopants in the middle, the bonds of a face's layer change by 0.36 Å, though the film passes our mark, so the values that count from it include that rearrangement.", "r²SCAN+rVV10": 0.727, "r²SCAN": 0.748, "PBEsol": 0.618, "LDA": 0.513, "one-shot HSE06": 0.687}], "agreement": {"margin": 0.03, "all methods": {"on_each_member's_sign": {"agree": 3, "disagree": 0}, "on_each_pair's_order": {"agree": 2, "disagree": 0, "too_close_to_tell": 1}}, "r²SCAN against r²SCAN+rVV10": {"on_each_member's_sign": {"agree": 3, "disagree": 0}, "on_each_pair's_order": {"agree": 2, "disagree": 0, "too_close_to_tell": 1}, "mean_difference": 0.00833, "mean_absolute_difference_as_percent_of_the_mean_size": 2.7, "mean_absolute_difference_in_changes_between_members_as_percent_of_their_mean_size": 42.9}, "PBEsol against r²SCAN+rVV10": {"on_each_member's_sign": {"agree": 3, "disagree": 0}, "on_each_pair's_order": {"agree": 2, "disagree": 0, "too_close_to_tell": 1}, "mean_difference": -0.104, "mean_absolute_difference_as_percent_of_the_mean_size": 13.6, "mean_absolute_difference_in_changes_between_members_as_percent_of_their_mean_size": 45.9}, "LDA against r²SCAN+rVV10": {"on_each_member's_sign": {"agree": 3, "disagree": 0}, "on_each_pair's_order": {"agree": 2, "disagree": 0, "too_close_to_tell": 1}, "mean_difference": -0.171, "mean_absolute_difference_as_percent_of_the_mean_size": 22.3, "mean_absolute_difference_in_changes_between_members_as_percent_of_their_mean_size": 134.7}, "one-shot HSE06 against r²SCAN+rVV10": {"on_each_member's_sign": {"agree": 3, "disagree": 0}, "on_each_pair's_order": {"agree": 2, "disagree": 0, "too_close_to_tell": 1}, "mean_difference": -0.056, "mean_absolute_difference_as_percent_of_the_mean_size": 7.3, "mean_absolute_difference_in_changes_between_members_as_percent_of_their_mean_size": 41.8}}}, {"quantity": "the solution energy in the top layer, against the dopants' and the host's own compounds, in eV for each atom of the first-named dopant", "methods_and_checks": ["Single points, in VASP unless another code is named, on r²SCAN+rVV10 structures that the learned potential PET-MAD searched, at 0 K with static nuclei. One-shot HSE06 is HSE06's energy and levels on r²SCAN+rVV10's orbitals, without self-consistency. Each member is in the lowest form that was found to keep its phase and its dopants' depth, and their sites in those needn't be alike. r²SCAN+rVV10's segregation energies, against 4 estimated from annealed surfaces (Y in ZrO2 and Al2O3, Ca in MgO and Mg in Al2O3): 143% off on average (our mark is 50%), and 3 are too large in size; 4 of 4 have the right sign. This missed our marks. Their trends across dopants, and the solution energies, are unchecked. A search with twice the effort, from another seed, found a lower form, by over 0.05 eV a cell, in 3 of 35 of the dopants' depths that keep their phase. The largest gain was 1.05 eV a cell, or 70% of their mean solution energy."], "members": [{"member": "HfO2", "note": "Its record lists doubts. With the dopants in the middle, the bonds of a face's layer change by 0.36 Å, though the film passes our mark, so the values that count from it include that rearrangement.", "r²SCAN+rVV10": -0.112, "r²SCAN": -0.024, "PBEsol": -0.075, "LDA": -0.263, "one-shot HSE06": 0.016}, {"member": "ZrO2", "note": "Its record lists doubts. With the dopants in the middle, the bonds of a face's layer change by 0.35 Å, though the film passes our mark, so the values that count from it include that rearrangement.", "r²SCAN+rVV10": 0.036, "r²SCAN": 0.115, "PBEsol": 0.007, "LDA": -0.187, "one-shot HSE06": 0.102}, {"member": "Hf0.5Zr0.5O2", "note": "Its record lists doubts. With the dopants in the middle, the bonds of a face's layer change by 0.36 Å, though the film passes our mark, so the values that count from it include that rearrangement.", "r²SCAN+rVV10": -0.054, "r²SCAN": 0.033, "PBEsol": -0.049, "LDA": -0.225, "one-shot HSE06": 0.052}], "agreement": {"margin": 0.03, "all methods": {"on_each_member's_sign": {"agree": 0, "disagree": 2, "too_close_to_tell": 1}, "on_each_pair's_order": {"agree": 2, "disagree": 0, "too_close_to_tell": 1}}, "r²SCAN against r²SCAN+rVV10": {"on_each_member's_sign": {"agree": 1, "disagree": 1, "too_close_to_tell": 1}, "on_each_pair's_order": {"agree": 3, "disagree": 0}, "mean_difference": 0.0847, "mean_absolute_difference_as_percent_of_the_mean_size": 125.7, "mean_absolute_difference_in_changes_between_members_as_percent_of_their_mean_size": 6.1}, "PBEsol against r²SCAN+rVV10": {"on_each_member's_sign": {"agree": 2, "disagree": 0, "too_close_to_tell": 1}, "on_each_pair's_order": {"agree": 2, "disagree": 0, "too_close_to_tell": 1}, "mean_difference": 0.00433, "mean_absolute_difference_as_percent_of_the_mean_size": 35.1, "mean_absolute_difference_in_changes_between_members_as_percent_of_their_mean_size": 44.6}, "LDA against r²SCAN+rVV10": {"on_each_member's_sign": {"agree": 2, "disagree": 1}, "on_each_pair's_order": {"agree": 3, "disagree": 0}, "mean_difference": -0.182, "mean_absolute_difference_as_percent_of_the_mean_size": 269.8, "mean_absolute_difference_in_changes_between_members_as_percent_of_their_mean_size": 48.6}, "one-shot HSE06 against r²SCAN+rVV10": {"on_each_member's_sign": {"agree": 1, "disagree": 1, "too_close_to_tell": 1}, "on_each_pair's_order": {"agree": 3, "disagree": 0}, "mean_difference": 0.1, "mean_absolute_difference_as_percent_of_the_mean_size": 148.5, "mean_absolute_difference_in_changes_between_members_as_percent_of_their_mean_size": 41.9}}}, {"quantity": "the change in the top's vacuum level over the bottom's, with the dopants in the top layer, in eV", "methods_and_checks": ["Single points, in VASP unless another code is named, on r²SCAN+rVV10 structures that the learned potential PET-MAD searched, at 0 K with static nuclei. One-shot HSE06 is HSE06's energy and levels on r²SCAN+rVV10's orbitals, without self-consistency. Each member is in the lowest form that was found to keep its phase and its dopants' depth, and their sites in those needn't be alike. It hasn't been checked against measurements. A search with twice the effort, from another seed, found a lower form, by over 0.05 eV a cell, in 3 of 35 of the dopants' depths that keep their phase. The largest gain was 1.05 eV a cell, or 70% of their mean solution energy. A doped film often has several nearly tied forms, and which is lowest can change the vacuum's step by 1 eV, or as much as its whole size."], "members": [{"member": "HfO2", "note": "Its record lists doubts. With the dopants in the middle, the bonds of a face's layer change by 0.36 Å, though the film passes our mark, so the values that count from it include that rearrangement.", "r²SCAN+rVV10": -1.45, "r²SCAN": -1.46, "PBEsol": -1.39, "LDA": -1.38}, {"member": "ZrO2", "note": "Its record lists doubts. With the dopants in the middle, the bonds of a face's layer change by 0.35 Å, though the film passes our mark, so the values that count from it include that rearrangement.", "r²SCAN+rVV10": -1.41, "r²SCAN": -1.41, "PBEsol": -1.34, "LDA": -1.33}, {"member": "Hf0.5Zr0.5O2", "note": "Its record lists doubts. With the dopants in the middle, the bonds of a face's layer change by 0.36 Å, though the film passes our mark, so the values that count from it include that rearrangement.", "r²SCAN+rVV10": -1.35, "r²SCAN": -1.36, "PBEsol": -1.29, "LDA": -1.28}], "agreement": {"margin": 0.05, "all methods": {"on_each_member's_sign": {"agree": 3, "disagree": 0}, "on_each_pair's_order": {"agree": 1, "disagree": 0, "too_close_to_tell": 2}}, "r²SCAN against r²SCAN+rVV10": {"on_each_member's_sign": {"agree": 3, "disagree": 0}, "on_each_pair's_order": {"agree": 1, "disagree": 0, "too_close_to_tell": 2}, "mean_difference": -0.00667, "mean_absolute_difference_as_percent_of_the_mean_size": 0.5, "mean_absolute_difference_in_changes_between_members_as_percent_of_their_mean_size": 10.0}, "PBEsol against r²SCAN+rVV10": {"on_each_member's_sign": {"agree": 3, "disagree": 0}, "on_each_pair's_order": {"agree": 1, "disagree": 0, "too_close_to_tell": 2}, "mean_difference": 0.0633, "mean_absolute_difference_as_percent_of_the_mean_size": 4.5, "mean_absolute_difference_in_changes_between_members_as_percent_of_their_mean_size": 10.0}, "LDA against r²SCAN+rVV10": {"on_each_member's_sign": {"agree": 3, "disagree": 0}, "on_each_pair's_order": {"agree": 1, "disagree": 0, "too_close_to_tell": 2}, "mean_difference": 0.0733, "mean_absolute_difference_as_percent_of_the_mean_size": 5.2, "mean_absolute_difference_in_changes_between_members_as_percent_of_their_mean_size": 10.0}}}]}